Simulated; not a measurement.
{"formula": "Ag3P11", "space_group": "Cm", "property": "large polarons", "method": {"name": "r²SCAN, by Fröhlich's model and Feynman's solution of it, from the band masses, the Born charges and the vibrations at Γ", "program": "dft", "known_error": "In our tests on six simple semiconductors and halides, the electrons' coupling lay within 20% of the value that follows from measurements in five (listed by Devreese, arXiv:cond-mat/0004497) and was half of it in CuCl (whose measured phonon we took from memory), and holes, edges of d or f bands and compounds of Pb, Bi or Po weren't tested."}, "notes": ["Masses are in electron masses, at the polar phonons' energy from each band edge, and α is the Fröhlich coupling. The model leaves out short-range forces, which can trap a carrier whatever its α.", "Here k is in the reciprocal vectors of the cell that is given."], "caution": "Some of these results are doubtful; see the notes after them.", "values": {"electron_frohlich_coupling": 0.078, "electron_polaron_binding_meV": 1.7, "electron_polaron_mass_m_e": 0.52, "hole_frohlich_coupling": 0.065, "hole_polaron_binding_meV": 1.4, "hole_polaron_mass_m_e": 0.36, "mean_longitudinal_polar_phonon_meV": 21}, "structure": {"cell": {"a": 13.049, "b": 7.587, "c": 6.637, "beta": 118.92}, "sites": [["Ag", "2a", 0, 0, 0], ["Ag", "2a", 0.2921, 0, 0.0269], ["Ag", "2a", 0.589, 0, 0.7982], ["P", "2a", 0.0832, 0, 0.7245], ["P", "2a", 0.4917, 0, 0.0485], ["P", "2a", 0.8104, 0, 0.0399], ["P", "4b", 0.0209, 0.2443, 0.5272], ["P", "4b", 0.0802, 0.2713, 0.2622], ["P", "4b", 0.2627, 0.3507, 0.498], ["P", "4b", 0.3333, 0.2775, 0.2676]], "relaxed_in": "r²SCAN", "starting_structure": "a measured one from the Crystallography Open Database"}, "ground_state": {"method": "r²SCAN", "program": "dft", "energy_above_hull_meV_per_atom": 0, "magnetic_order": "none"}, "notes_on_the_results": {"notes": ["ε∞ is 10.53 and ε₀ is 11.0, and 1/ε∞ − 1/ε₀, as a mean over directions, is 0.00389. The longitudinal polar modes that screen most lie between 7 and 54 meV. One mean stands for them only roughly.", "Electrons, at a point near k = (0.36, 0.32, −0.36): the conductivity mass is 0.51, and α uses ⟨√m⟩² = 0.56. Summed over the polar modes, α is 0.08, and with a mean phonon of 21 meV the length √(ħ/2mω) is 17.9 Å. The polaron is bound by 1.7 meV, and its mass is 0.52. With the band's anisotropy, the coupling is taken to add to the polaron's mass as α = 0.09 would in a round band. By direction and band, the masses run from about 0.32 to 1.4 or more, so one mass stands for them only roughly.", "Holes, at Γ: the conductivity mass is 0.36, and α uses ⟨√m⟩² = 0.38. Summed over the polar modes, α is 0.07, and with a mean phonon of 21 meV the length √(ħ/2mω) is 21.7 Å. The polaron is bound by 1.4 meV, and its mass is 0.36. With the band's anisotropy, the coupling is taken to add to the polaron's mass as α = 0.07 would in a round band. By direction and band, the masses run from about 0.21 to 0.66 or more, so one mass stands for them only roughly.", "With so narrow a calculated gap, ε∞ and a light band's mass can be far off, and the polarons' values with them.", "The remaining notes are on the crystal's structure and ground state.", "At its size, the gap in r²SCAN is typically 20 to 40% too narrow, by our tests, and can be under half the real one."]}, "run_times": {"this_property": ["r²SCAN DFPT Γ-point phonons, permittivity and Born charges with their ground state (14 atoms, 75 k-points, further k-points of its own for the field's response): 99 s on 16 vCPUs (AMD EPYC).", "r²SCAN single point with band energies, 2 runs (14 atoms, 75 k-points): 19 s (bands at 105 k-points) and 45 s (bands at 393 k-points) on 16 vCPUs (AMD EPYC).", "r²SCAN single point with band energies, 4 runs (14 atoms, 75 k-points): from 14 s (bands at 1 k-point) to 18 s (bands at 17 k-points) on 4 vCPUs (AMD EPYC), summing to 65 s.", "Together these used 48 vCPU-minutes."]}}